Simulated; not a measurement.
{"property": "core-level binding energies and their shifts (XPS)", "surface": "bare Ru(0001)", "species": "What this step leaves on the surface.", "step": "Dissociative adsorption, on bare Ru(0001): WCl₅ dissociates at its bond to Cl", "equation": "WCl₅ → WCl₄* + Cl*", "notation": "A star marks what is bound to the surface.", "molecules": ["WCl₅, tungsten pentachloride"], "structure_from": "r²SCAN+rVV10 in our DFT code relaxed it, after a search with a learned potential. In that functional the step's energy is -5.91 eV, where a negative one is downhill. That doesn't show that the step occurs, and the product may have lower forms.", "series": ["Core levels after a step on several surfaces: WCl₅ dissociates at its bond to Cl, changing the surface", "Core levels after a step on bare Ru(0001): MCl₅ dissociates at its bond to Cl, changing the central atom M", "Core levels after a step on bare Ru(0001): WCl₅ loses one Cl after another, the first as it arrives from the gas, changing the number of ligands already lost"], "slab": "The slab was cut from the bulk crystal, with 4 atomic layers. The lowest 2 are held at the bulk's places. Here its cell has 64 Ru, W and 5 Cl in all, on 1.01 nm², which makes 0.99 of the added species per nm².", "definition": "A binding energy is the energy that takes one electron out of that atom's core shell, with the other electrons relaxed and the nuclei held, as in the main line of an X-ray photoelectron spectrum (XPS). It counts from the Fermi level. For a shift from a gas, the clean face's work function is added. A shift is this line less the other, so that a positive one is a higher binding energy. Its initial-state part is the change in the depth of the shell's Kohn–Sham level without a hole, and its final-state part is the rest, which is negative where the hole is better screened. Satellites, multiplets and vibrations are left out.", "method": "Plane-wave PAW DFT in VASP 6.6.1, in r²SCAN, RPBE and PBEsol, all on that one structure, with a cutoff of 450 eV, real-space projectors, Gaussian smearing of 0.15 eV, a shifted 3×3 mesh, and the Coulomb kernel cut off across the vacuum. The PAW files are Ru, W_sv_GW and Cl_GW. Each energy is the difference of two self-consistent total energies, with and without the hole (ΔSCF). The hole is spherical and has no spin, and the rest of the core is frozen. The runs are spin-polarised, with a free moment. The electron goes to the Fermi level. Our own classical correction, for a charge and its mirror image with the calculated dipole, takes out the repulsion of the hole's periodic images. Where a run lost the species' moment, it was started again with a moment held at first and then freed, and the lower state is used, unless that start failed or strongly magnetised the slab. Charges are Bader's, from critic2, and count the hole's own. They're only a rough guide to a shift, since a hole makes its atom's basin swell, and the border between two atoms of one element moves easily. So a species' gain of Bader electrons overstates what the hole draws from the slab, most of all where its atom is bonded to the surface. A bond here is a distance within about 0.4 Å of the sum of two covalent radii.", "scale": "The calculation gives only differences, so each functional is made to match one measured line of each element, which no shift depends on: W 4f7/2 at 31.4 eV from the Fermi level in tungsten (as given by the X-Ray Data Booklet); Cl 2p3/2 at 207.39 eV in HCl gas (as given by Beach, 1985); Ru 3d5/2 at 280 eV from the Fermi level in ruthenium (as given by the X-Ray Data Booklet).", "known_errors": "Our lab check was on faces of metals, clean and with atoms or small molecules. r²SCAN missed 19 measured shifts of the substrate's own top atoms by 0.07 eV on average, or 20% of their mean size (RPBE by 0.06 eV and PBEsol by 0.06 eV), and by 0.1 at most, and had the right sign in 15 of the 15 of 0.2 eV or more. It missed 34 binding energies by 0.20 eV on average, or 0.05% (RPBE by 0.26 eV and PBEsol by 0.27 eV), and by 0.7 at most. In a change of those from one species or surface to another it missed by 0.29 eV, or 23% of the changes' mean size. That met our own marks. It had no case like this one, with such a species on this sort of substrate, so these values' errors may be larger. A transition metal's own line in a compound is less sure: r²SCAN missed 6 measured shifts of Ti, Cr, Fe and Co between gases by 0.45 eV on average, or 18% (HSE06 by 0.30 eV). The scale of W is set in a metallic crystal, and carries over to other materials less well. On such scales r²SCAN's binding energies of gases were off from measurements by -0.1 to +0.1 eV for Sn, -1.2 to -0.3 eV for Ti, -1.1 to -0.3 eV for Cr, +0.3 to +0.4 eV for Fe and +0.2 to +0.9 eV for Co (at most 0.3%), and no other element was tested. A distance between such a line and another element's has that error too, and shifts between like compounds should be surer. On the molecules by which we chose the PAW files, r²SCAN's shifts differed on average from those of all-electron PySCF, whose whole core relaxes, by 0.07 eV for W (1%; 4 molecules; 0.03 eV in the final-state part alone), 0.09 eV for Cl (3%; 7 molecules; 0.03 eV in the final-state part alone) and 0.34 eV for Ru (5%; 3 molecules; 0.07 eV in the final-state part alone). In tests on Al, Cu or Ru, a line moved by 0.02 eV on average and 0.07 at most with the holes twice as far apart, at the same coverage (6 holes, in PBEsol); by 0.01 eV on average and 0.02 at most with a finer k-mesh (6 holes, in PBEsol); by 0.04 eV on average and 0.14 at most with a cutoff of 600 eV and exact projectors (6 holes, in r²SCAN). At the top of a tall species the holes' distance moved one by 0.11 eV. No thicker slab of a metal was tested. No shift of a surface species from a free molecule was checked against measurements, and such a one also has the error of the face's vacuum level. The lines are for this coverage, and include the field of the species in the other cells. In three PBEsol tests outside metals, a quarter of the coverage moved a line by 0.14 to 0.37 eV, or 14 to 27% of the species' change to the vacuum level. A line also depends on its structure: bonds 0.02 Å shorter moved one molecule's Hf 4f by 0.22 eV.", "doubts_on_the_structure": ["Each line's atom is described by its bonds in the structure that was used."], "substrate": {"about": "Its own lines are of a hole in a supercell of 96 atoms of the bulk crystal, at the slab's calculated lattice. The scales' crystals have lattices of their own, so even a pure metal's line can differ a little from the one that sets its scale.", "binding_energy_eV": {"Ru 3d5/2": {"r²SCAN": 279.99, "RPBE": 280.0, "PBEsol": 279.99}}, "clean_face's_work_function_eV": {"r²SCAN": 5.05, "RPBE": 4.87, "PBEsol": 5.17}, "work_function_with_the_species_in_r²SCAN_eV": 5.09}, "lines": [{"line": "W 4f7/2", "atom": "W1", "which_is": "W in Cl4W, bonded to 4 Cl, and to 3 Ru of the surface", "atoms_like_it_with_itself": 1, "bond_lengths_ang": {"Cl": [2.29, 2.4, 2.43, 2.46], "surface Ru": [2.31, 2.79, 3.01]}, "height_over_the_clean_face's_outermost_heavy_atom_ang": 2.1, "binding_energy_eV": {"r²SCAN": 32.15, "RPBE": 32.15, "PBEsol": 32.15}, "shifts": [{"from": "free WF6's W bonded to 6 F", "eV": {"r²SCAN": -8.67, "RPBE": -8.16, "PBEsol": -7.85}, "initial-state_part_in_r²SCAN_eV": -4.0, "final-state_part_in_r²SCAN_eV": -4.67}], "in_r²SCAN": {"bader_charge_without_and_with_the_hole_e": [1.55, 1.12], "species'_gain_of_bader_electrons_with_the_hole": 1.25, "moment_without_and_with_the_hole_muB": [0.0, 0.49], "correction_for_the_hole's_images_already_included_eV": 0.0}}, {"line": "Cl 2p3/2", "atom": "Cl2", "which_is": "Cl, bonded to 3 Ru of the surface", "atoms_like_it_with_itself": 1, "bond_lengths_ang": {"surface Ru": [2.47, 2.47, 2.48]}, "height_over_the_clean_face's_outermost_heavy_atom_ang": 1.9, "binding_energy_eV": {"r²SCAN": 198.84, "RPBE": 198.91, "PBEsol": 198.98}, "shifts": [{"from": "free HCl's Cl bonded to H", "eV": {"r²SCAN": -3.5, "RPBE": -3.61, "PBEsol": -3.24}, "initial-state_part_in_r²SCAN_eV": 1.01, "final-state_part_in_r²SCAN_eV": -4.51}], "in_r²SCAN": {"bader_charge_without_and_with_the_hole_e": [-0.46, -0.02], "species'_gain_of_bader_electrons_with_the_hole": 0.64, "correction_for_the_hole's_images_already_included_eV": 0.0}}, {"line": "Cl 2p3/2", "atom": "Cl3", "which_is": "Cl in Cl4W, bonded to W, and to Ru of the surface", "atoms_like_it_with_itself": 3, "bond_lengths_ang": {"W": [2.4], "surface Ru": [2.43]}, "height_over_the_clean_face's_outermost_heavy_atom_ang": 2.5, "binding_energy_eV": {"r²SCAN": 198.86, "RPBE": 198.91, "PBEsol": 198.95}, "shifts": [{"from": "free HCl's Cl bonded to H", "eV": {"r²SCAN": -3.48, "RPBE": -3.61, "PBEsol": -3.27}, "initial-state_part_in_r²SCAN_eV": 0.85, "final-state_part_in_r²SCAN_eV": -4.33}], "in_r²SCAN": {"bader_charge_without_and_with_the_hole_e": [-0.51, -0.02], "species'_gain_of_bader_electrons_with_the_hole": 0.75, "range_of_the_like_atoms'_initial-state_shifts_from_this_one_eV": [-0.24, 0.12], "correction_for_the_hole's_images_already_included_eV": -0.01}}, {"line": "Cl 2p3/2", "atom": "Cl4", "which_is": "Cl in Cl4W, bonded to W", "atoms_like_it_with_itself": 1, "bond_lengths_ang": {"W": [2.29]}, "height_over_the_clean_face's_outermost_heavy_atom_ang": 3.7, "binding_energy_eV": {"r²SCAN": 198.13, "RPBE": 198.2, "PBEsol": 198.2}, "shifts": [{"from": "free HCl's Cl bonded to H", "eV": {"r²SCAN": -4.21, "RPBE": -4.32, "PBEsol": -4.01}, "initial-state_part_in_r²SCAN_eV": -0.12, "final-state_part_in_r²SCAN_eV": -4.09}], "in_r²SCAN": {"bader_charge_without_and_with_the_hole_e": [-0.52, 0.02], "species'_gain_of_bader_electrons_with_the_hole": 0.84, "correction_for_the_hole's_images_already_included_eV": -0.04}}, {"line": "Ru 3d5/2", "atom": "Ru5", "which_is": "surface Ru bonded to 9 Ru, and to Cl and W of the species", "atoms_like_it_with_itself": 2, "bond_lengths_ang": {"Ru": "2.59 to 2.83", "species Cl": [2.41], "species W": [2.79]}, "height_over_the_clean_face's_outermost_heavy_atom_ang": 0.1, "binding_energy_eV": {"r²SCAN": 279.69, "RPBE": 279.71, "PBEsol": 279.72}, "shifts": [{"from": "the substrate's own line", "eV": {"r²SCAN": -0.31, "RPBE": -0.29, "PBEsol": -0.27}, "initial-state_part_in_r²SCAN_eV": -0.27, "final-state_part_in_r²SCAN_eV": -0.04}], "in_r²SCAN": {"bader_charge_without_and_with_the_hole_e": [0.02, -0.26], "range_of_the_like_atoms'_initial-state_shifts_from_this_one_eV": [0.0, 0.12], "correction_for_the_hole's_images_already_included_eV": 0.0}}, {"line": "Ru 3d5/2", "atom": "Ru6", "which_is": "surface Ru bonded to 9 Ru, and to Cl of the species", "atoms_like_it_with_itself": 4, "bond_lengths_ang": {"Ru": "2.56 to 2.76", "species Cl": [2.47]}, "height_over_the_clean_face's_outermost_heavy_atom_ang": 0.0, "binding_energy_eV": {"r²SCAN": 279.72, "RPBE": 279.74, "PBEsol": 279.76}, "shifts": [{"from": "the substrate's own line", "eV": {"r²SCAN": -0.28, "RPBE": -0.26, "PBEsol": -0.23}, "initial-state_part_in_r²SCAN_eV": -0.23, "final-state_part_in_r²SCAN_eV": -0.05}], "in_r²SCAN": {"bader_charge_without_and_with_the_hole_e": [0.1, -0.19], "range_of_the_like_atoms'_initial-state_shifts_from_this_one_eV": [-0.01, 0.06], "correction_for_the_hole's_images_already_included_eV": 0.0}}, {"line": "Ru 3d5/2", "atom": "Ru7", "which_is": "surface Ru bonded to 9 Ru, and to W of the species", "atoms_like_it_with_itself": 1, "bond_lengths_ang": {"Ru": "2.63 to 2.83", "species W": [2.31]}, "height_over_the_clean_face's_outermost_heavy_atom_ang": 0.1, "binding_energy_eV": {"r²SCAN": 279.84, "RPBE": 279.9, "PBEsol": 279.88}, "shifts": [{"from": "the substrate's own line", "eV": {"r²SCAN": -0.16, "RPBE": -0.1, "PBEsol": -0.11}, "initial-state_part_in_r²SCAN_eV": -0.2, "final-state_part_in_r²SCAN_eV": 0.04}], "in_r²SCAN": {"bader_charge_without_and_with_the_hole_e": [-0.18, -0.48], "correction_for_the_hole's_images_already_included_eV": 0.0}}], "agreement_of_the_functionals": {"shifts_whose_sign_they_agree_on": 6, "shifts_whose_sign_they_disagree_on": 0, "other_shifts_within_0.1_eV_of_zero_in_one_or_more": 1, "their_mean_span": "0.28 eV, or 10% of the shifts' mean size"}, "clean_face's_top_atoms'_binding_energies_in_r²SCAN_eV": ["Ru bonded to 9 Ru, 0.0 Å deep: 279.65", "Ru bonded to 12 Ru, 2.0 Å deep: 280.16"], "structure": {"about": "In Å, with z along the outward normal. The atoms with lines are numbered, and the rest of the species and the slab's nearest atoms follow.", "cell_ang": [[10.788, 0.0, 0.0], [-5.394, 9.343, 0.0], [0.0, 0.0, 20.0]], "atoms": ["W1 0.00 0.00 0.00", "Cl2 1.77 6.02 -0.20", "Cl3 0.06 2.38 0.35", "Cl4 -1.71 -0.15 1.52", "Ru5 1.83 -0.23 -2.09", "Ru6 1.77 4.48 -2.14", "Ru7 -1.00 -0.21 -2.08", "Cl 2.44 0.14 0.21", "Cl 0.35 -2.38 0.35", "Ru 0.40 2.17 -2.05", "Ru 0.42 -2.57 -2.09", "Ru 3.08 6.81 -2.14", "Ru 0.41 6.79 -2.13", "Ru 3.11 5.24 -4.19", "Ru 1.75 2.89 -4.16", "Ru 0.41 5.24 -4.20", "Ru 1.75 -1.77 -4.17", "Ru 3.11 0.58 -4.20", "Ru -0.94 -1.76 -4.19", "Ru -2.29 0.57 -4.23", "Ru -3.63 -0.17 -2.14", "Ru 0.40 0.57 -4.19", "Ru 4.48 -0.19 -2.15", "Ru 3.12 -2.57 -2.15", "Ru -2.32 2.13 -2.15", "Ru 3.16 2.13 -2.13", "Ru 4.48 4.43 -2.15", "Ru -0.99 4.47 -2.15"]}, "run_times": ["the ground state of a slab in VASP, in PBEsol and then RPBE and then r²SCAN (70 atoms): 4,354 s on 16 vCPUs (AMD EPYC).", "the ground state of a slab in VASP, in r²SCAN and then RPBE and then PBEsol (70 atoms): 3,462 s on 16 vCPUs (Intel Xeon).", "a core hole of a slab in VASP, in PBEsol and then RPBE and then r²SCAN, 7 runs (70 atoms): 3,086 to 9,412 s each on 16 vCPUs (AMD EPYC, Intel Xeon)."]}